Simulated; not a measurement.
{"film": "amorphous InGaZnO₄ (cooled at 270 K/ps)", "defect": "one H in an oxygen vacancy", "method": "Plane-wave PAW DFT in VASP 6.6.1, with the potentials In_d, Ga_d_GW, Zn, O and H, at 450 eV, in a periodic amorphous cell of about 72 metal atoms, made self-consistent at the one k-point (¼, ¼, ¼). Each run begins with a rough one in PBEsol, which in a charged cell gives a BRMIX warning, as it starts from neutral atoms. Every run is a single point at a structure that r²SCAN relaxed in our DFT code, in a cell that a learned potential had quenched. A defect's structure is a minimum from a search about one site. It needn't be the lowest there, nor its charge the stable one. The cell has one defect for about 100 O, and a uniform background cancels any charge. Its O are matched to the perfect film's by the least movement, which also names any vacant site, and a distance from the defect is from the nearest of that site and its H. r²SCAN and LAK are meta-GGAs, and HSE06 is a screened hybrid. A quadrupole coupling, as NMR sees it, is C_Q = eQV_zz/h, where V_zz is the largest principal value in size of the electric field gradient at the nucleus, with the atoms at rest and no spin. η is that tensor's asymmetry, from 0 to 1, and near 1 the sign of C_Q means little. Q is 2.85783 for ²H, −25.58 for ¹⁷O, 772 for ¹¹⁵In, 107 for ⁷¹Ga and 122 for ⁶⁷Zn, in mb (Pyykkö, Mol. Phys. 116, 1328, 2018), the last good to 8%. The cores are frozen, so their polarisation is left out. The atoms described are any H, any hydroxyl's O, the nearest metal to any H on metal and, where electrons are trapped, the nearby metal or pair of metals whose spheres gain most s electrons in r²SCAN. Beside an H, those must also match the metals that hold the electrons in our DFT code. If that leaves no O or no metal, the most changed one is added, which is that within 4 Å whose 1s level the defect moves most, up or down. In, Ga and Zn count as bonded to O within 2.65, 2.35 and 2.5 Å, and to H within 2.45, 2.2 and 2.25, and H to O within 1.3.", "film's_making": "The film is modelled by 8 cubic, periodic and stoichiometric cells of 168 atoms, with no surface and no hydrogen of their own. A learned potential cooled each from a melt, at 270 K/ps from 1,900 to 700 K, at no pressure. r²SCAN relaxed the cells to zero pressure, though a cube keeps a shear stress of about 1 GPa, and aged them: it put a vacancy (neutral, and +2) or a proton at each O, or a hydride beside each metal atom, relaxed, undid that and relaxed again, and kept any form that was over 0.04 eV lower with no O–O or metal–metal bond. A wider search can still find lower ones. A sputtered or ALD film isn't made so, and its structure may differ.", "known_errors": "Against PySCF's r²SCAN with all electrons in 11 small molecules, the gradients at In, Ga and Zn were on average 10 to 12% too small with the usual potentials, and 2 to 4% with semicore ones, which free the next s and p shells. With either they were about 4% too small at O, and 3% too large at H. In four cells of amorphous InGaZnO₄, semicore potentials raised In's by 10%, Ga's by 9% and Zn's by 4%. No value here is corrected for that. In five defects' cells with the usual potentials, a cutoff of 600 eV or four k-points moved an element's in r²SCAN by under 1% on average. No larger cell was tried, and no second code has repeated a film.", "lab_check": "Against seven measured couplings of Zn, Ga and O in crystalline oxides and hydroxides, r²SCAN's median miss was 20%, which misses our bar of 15%, LAK's 20% and HSE06's 18%. r²SCAN's were 20 to 26% too small at three Ga, 43% at the one Zn, and up to 17% too large at three O. With semicore potentials, which we tried afterwards, its median miss was 18%. We found none at In or H, or in a film.", "series": "Quadrupole couplings: single H atoms in oxygen vacancies in amorphous InGaZnO₄ (cooled at 270 K/ps)", "cell": {"name": "cell 2, site 133", "atoms_with_no_defect": "In24 Ga24 Zn24 O96", "side_Å": 13.05, "film's_density_g/cm³": 5.75}, "charge": "−1", "hydrogen_is": "H on metal", "metals_about_the_vacant_site_in_the_perfect_film": "InGaZn2", "atoms_within_4_Å_of_the_defect_or_described_below,_by_their_numbers_in_this_cell,_xyz_in_Å": "the vacant site: -0.03 -0.27 1.16; H 167: 0.00 0.00 0.00; Ga 46: -1.16 -1.14 -0.01; Zn 56: 0.71 -1.60 1.87; Zn 51: -0.70 0.27 2.76; In 1: 0.70 1.78 -0.18; O 114: -0.02 2.09 1.85; O 118: -0.48 -1.84 -1.67; O 140: -0.80 1.67 -1.73; O 142: 2.01 -1.64 0.48; In 15: 1.68 -1.25 -1.52; O 98: 2.40 0.77 -0.94; O 85: -2.73 -0.27 -0.12; O 127: -0.85 -2.87 0.63; Zn 57: 3.28 -0.23 0.84; O 81: 0.64 0.44 4.39; O 77: -2.59 0.54 3.33; Ga 42: -2.64 1.81 -1.45; O 165: 1.75 -2.45 3.35; Zn 61: 0.46 -1.52 4.51; In 23: 1.73 2.09 3.37; O 148: 1.40 -0.36 -3.40; O 156: -2.87 2.37 0.31; O 73: 3.28 1.34 2.03; In 10: -0.16 0.96 -3.71; In 22: -3.81 0.64 1.51; Ga 38: -0.37 -3.80 -1.04; O 138: 2.19 3.32 0.10", "about_this_form": ["A wider search in r²SCAN has since found a lower form at this site and charge.", "In r²SCAN this form's highest filled level lies over the conduction edge or within 0.3 eV of it, so in a larger cell the band may take its electrons.", "Its H is bonded as at charge +1, and metals nearby trap the two further electrons. Except in Ga-rich films with no In, such forms nearly always lie over their site's form at +1 in HSE06, even with the Fermi level at the conduction edge."], "nuclei": [{"nucleus": "²H of atom 167", "is": "an H on metal", "neighbours_(and_how_many_O_each_metal_has)": "Ga at 1.62 Å (3 O), In at 1.92 Å (4 O); nearest O at 2.53 and 2.53 Å", "C_Q_MHz": {"r²SCAN": 0.091, "LAK": 0.095, "HSE06": 0.094}, "η": {"r²SCAN": 0.1, "LAK": 0.1, "HSE06": 0.09}}, {"nucleus": "¹⁷O of atom 165", "is": "the most changed O within 4 Å", "neighbours_(and_how_many_O_each_metal_has)": "Zn at 1.88 Å (4 O), Zn at 1.96 Å (4 O), Zn at 2.00 Å (3 O), Zn at 2.02 Å (4 O)", "from_the_defect_Å": 3.57, "in_the_perfect_film": "Zn at 1.91 Å (4 O), Zn at 1.92 Å (4 O), Zn at 1.97 Å (4 O), Zn at 2.08 Å (4 O)", "moved_from_there_Å": 0.17, "in_the_perfect_film_in_r²SCAN": {"C_Q_MHz": 2.89, "η": 0.47}, "C_Q_MHz": {"r²SCAN": 3.58, "LAK": 3.43, "HSE06": 3.68}, "η": {"r²SCAN": 0.5, "LAK": 0.48, "HSE06": 0.49}}, {"nucleus": "⁷¹Ga of atom 46", "is": "the nearest metal to an H on metal", "neighbours": "O at 1.81, 1.87 and 1.92 Å; H at 1.62 Å; nearest metal Zn at 2.68 Å", "from_the_defect_Å": 1.62, "in_the_perfect_film": "O at 1.79, 1.87, 1.89 and 1.89 Å; nearest metal Zn at 2.79 Å", "moved_from_there_Å": 0.08, "in_the_perfect_film_in_r²SCAN": {"C_Q_MHz": 23.5, "η": 0.92}, "C_Q_MHz": {"r²SCAN": 19.8, "LAK": 19.7, "HSE06": 20.5}, "η": {"r²SCAN": 0.74, "LAK": 0.74, "HSE06": 0.79}}, {"nucleus": "⁶⁷Zn of atom 56", "is": "a metal with a share of the trapped electrons", "neighbours": "O at 1.91, 2.00 and 2.36 Å; nearest metal Zn at 2.50 Å", "from_the_defect_Å": 1.67, "in_the_perfect_film": "O at 1.89, 1.92, 2.03 and 2.14 Å; nearest metal Zn at 2.71 Å", "moved_from_there_Å": 0.61, "s_electrons_gained_in_r²SCAN": 0.1, "in_the_perfect_film_in_r²SCAN": {"C_Q_MHz": 25.8, "η": 0.44}, "C_Q_MHz": {"r²SCAN": 32.4, "LAK": 33.3, "HSE06": 33.8}, "η": {"r²SCAN": 0.76, "LAK": 0.77, "HSE06": 0.77}}, {"nucleus": "⁶⁷Zn of atom 51", "is": "a metal with a share of the trapped electrons", "neighbours": "O at 1.99, 2.12 and 2.15 Å; nearest metal Zn at 2.50 Å", "from_the_defect_Å": 1.81, "in_the_perfect_film": "O at 1.90, 1.98, 2.02 and 2.05 Å; nearest metal In at 2.98 Å", "moved_from_there_Å": 0.46, "s_electrons_gained_in_r²SCAN": 0.09, "in_the_perfect_film_in_r²SCAN": {"C_Q_MHz": -19.5, "η": 0.67}, "C_Q_MHz": {"r²SCAN": -16.5, "LAK": -17.5, "HSE06": -17.8}, "η": {"r²SCAN": 0.74, "LAK": 0.73, "HSE06": 0.72}}], "other_atoms_within_4_Å": {"columns": "the atom (and its neighbours), its distance from the defect in Å, C_Q in MHz in the perfect film in r²SCAN, the same here in r²SCAN, LAK and HSE06, and η here in r²SCAN", "rows": ["In 1 (4 O and 1 H, was 6 O) 1.92 -239 213 210 224 0.08", "O 114 (In3Zn) 2.46 2.76 -2.48 -2.36 -2.70 0.91", "O 118 (In2Ga2) 2.53 2.84 2.28 2.14 2.38 0.72", "O 140 (In3Ga, was In2Ga) 2.53 4.29 3.79 3.61 3.89 0.49", "O 142 (InZn2) 2.55 1.73 3.29 3.04 3.43 0.75", "In 15 (5 O, was 6 O) 2.59 -270 -292 -292 -310 0.41", "O 98 (In2Zn2) 2.69 3.20 2.91 2.76 3.04 0.05", "O 85 (InGaZn) 2.75 -4.05 4.09 3.82 4.24 0.93", "O 127 (InGa2Zn) 2.77 1.78 -3.28 -3.04 -3.39 0.48", "Zn 57 (5 O) 3.33 -21.7 19.3 19.8 20.2 0.88", "O 81 (InGaZn2) 3.37 3.12 3.33 3.03 3.55 0.44", "O 77 (InGaZn2) 3.45 2.81 -2.97 -2.84 -3.07 0.94", "Ga 42 (4 O) 3.52 12.5 13.6 14.0 14.2 0.57", "Zn 61 (4 O) 3.61 20.5 19.2 19.5 19.6 0.35", "In 23 (6 O) 3.68 115 -124 -123 -132 0.71", "O 148 (In3) 3.69 4.54 4.75 4.33 5.06 0.20", "O 156 (In2GaZn) 3.74 2.57 2.85 2.70 2.96 0.83", "O 73 (InGaZn2, was In2Zn2) 3.78 4.35 2.39 2.31 2.45 0.28", "In 10 (6 O) 3.83 206 -187 -186 -197 0.77", "In 22 (6 O) 3.90 -144 -149 -148 -156 0.65", "Ga 38 (5 O) 3.96 -10.8 -8.3 -8.3 -8.6 0.35", "O 138 (InGaZn2) 3.97 2.87 2.93 2.73 3.09 0.64"]}, "run_times": ["r²SCAN ground state, with core levels and field gradients, in VASP, 2 runs (168 atoms): 799 to 1,244 s each on 16 vCPUs (AMD EPYC).", "LAK ground state, with core levels and field gradients, in VASP (168 atoms): 864 s on 16 vCPUs (AMD EPYC).", "HSE06 ground state, with core levels and field gradients, in VASP (168 atoms): 3,229 s on 16 vCPUs (AMD EPYC)."]}